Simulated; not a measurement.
{"material": "amorphous B₆₅N₃₅ at 2.160 g/cm³", "family": "covalent amorphous films", "design": {"base": "B", "second": "N", "second_percent": 35, "third": null, "third_percent": 0, "fourth": null, "fourth_percent": 0, "packing": 67}, "nominal_atomic_percent": {"B": 65.0, "N": 35.0}, "method": "One cell of this glass, which learned potentials quenched from the melt and DFT then relaxed. One cell's values scatter about the glass's. Springs hindered gas molecules from forming while it was hot, and where there is Si they also hinder any O from bonding to C or H. The density is an input. So fast a quench leaves far more dangling bonds than a real film has, and the composition may really crystallise or unmix. VASP then calculated the cells in r²SCAN+rVV10 at one k-point, without spin. A cell counts as relaxed if no force is over 0.15 eV/Å. A learned potential proposes how the ions follow a strain or a field, and directions in which it slides are pinned. That can leave one cell's modulus a fifth too high. The moduli are Voigt's averages, an upper bound. Neighbours are counted within 0.4 Å of the sum of their covalent radii but not across four-membered rings, and their means are over the atoms other than hydrogen. The mean bond length averages each kind of bond's median, and leaves out bonds to hydrogen. The formation energy is from the elements' crystals and molecules, whose runs had their own cutoff and k-meshes, with no correction. The electrons' responses are plain r²SCAN's. The spectrum is of independent electrons on a finer mesh, with the empty bands raised by HSE06's shift. The index is at 633 nm, from ε∞ in a finite field, with that spectrum's dispersion. A defect's absorption can pull a cell's index below √ε∞.", "check_against_measurements": {"summary": "Against measurements on deposited films, at their measured densities, this method's mean error, and its root-mean-square error in a change, were: Young's modulus 15% high and 31% (9 cases, and 4 with no value); index 31% high and 76% (10 cases, and 7 with no value); dielectric constant κ 4% low and 23% (13 cases, and 1 with no value). Over amorphous materials of all sorts, they were 1% high and 2% for 50 bond lengths, and 1% high and 13% for 53 coordination numbers. The index did no better than predicting no change. No formation energy or thermal conductivity was compared.", "properties": {"Young's modulus": {"bar": "missed, with an error in a change of 31%, against a bar of 22% and 143% for predicting no change", "least_change_taken_as_resolved": "37%"}, "dielectric constant κ": {"bar": "missed, with an error in a change of 23%, against a bar of 15% and 40% for predicting no change", "least_change_taken_as_resolved": "27%"}, "mean bond length": {"bar": "missed, with an error in a change of 2.7% among films, against a bar of 2% and 22% for predicting no change", "least_change_taken_as_resolved": "4%"}, "mean coordination number": {"bar": "missed, with an error in a change of 13% (15% among films), against a bar of 10% and 69% for predicting no change", "least_change_taken_as_resolved": "17%"}}, "failed": {"refractive index": "an error in a change of 76%, against a bar of 3.5% and 18% for predicting no change"}}, "atoms_in_the_cell": {"B": 65, "N": 35}, "density_g_per_cm3": 2.16, "mean_coordination": 3.66, "mean_bond_length_angstrom": 1.595, "formation_energy_ev_per_atom": -0.503, "pressure_gpa": -1.629, "static_dielectric_constant": 7.727, "refractive_index": 2.401, "electronic_dielectric_constant": 5.715, "hse06_gap_between_levels_at_gamma_ev": 1.249, "failures": ["It gave no elastic constants. The learned potential, which proposes the ions' moves, kept sliding into other minima."], "structure_from_the_learned_potential": {"cubic_cell_side_angstrom": 9.716, "positions_angstrom": {"B": [[8.509, 7.566, 7.365], [9.361, 2.493, 3.808], [6.032, 1.383, 6.624], [2.197, 2.978, 9.471], [0.111, 2.282, 8.407], [4.719, 2.663, 7.119], [8.195, 5.445, 1.587], [6.53, 9.172, 2.232], [9.715, 7.789, 9.396], [2.558, 8.838, 4.859], [4.363, 3.568, 5.637], [2.26, 1.56, 1.701], [5.81, 9.249, 3.764], [6.108, 2.935, 5.865], [6.632, 7.433, 1.826], [5.115, 6.922, 0.195], [7.867, 3.611, 9.364], [6.621, 2.905, 7.543], [8.816, 0.175, 8.203], [5.788, 8.361, 5.104], [5.073, 2.37, 2.953], [3.304, 2.64, 2.599], [4.13, 7.56, 5.732], [3.881, 2.376, 4.228], [4.26, 8.943, 4.812], [4.309, 1.006, 6.84], [3.862, 0.826, 5.077], [6.019, 3.895, 2.959], [9.617, 4.901, 3.68], [5.177, 5.082, 1.996], [5.14, 1.065, 3.901], [5.444, 3.288, 4.373], [3.336, 4.162, 1.817], [1.466, 6.838, 7.938], [2.127, 5.354, 0.114], [7.206, 1.023, 0.228], [7.316, 1.331, 7.63], [1.363, 4.418, 7.675], [4.56, 5.226, 5.523], [5.375, 6.566, 7.541], [3.073, 5.794, 2.315], [7.954, 3.238, 3.003], [8.983, 8.022, 1.93], [0.764, 7.485, 3.75], [3.051, 6.6, 3.788], [0.37, 0.234, 3.055], [7.219, 2.165, 1.893], [0.882, 5.974, 5.697], [8.285, 2.924, 7.764], [1.077, 1.06, 5.27], [4.833, 3.29, 1.559], [3.203, 0.841, 9.003], [0.328, 0.29, 0.588], [7.249, 5.396, 6.367], [4.012, 8.417, 8.234], [2.574, 7.478, 0.236], [7.611, 3.802, 6.313], [7.517, 6.163, 9.132], [1.093, 3.505, 5.437], [5.575, 3.0, 0.061], [7.218, 3.441, 4.636], [3.188, 2.19, 5.912], [6.52, 7.1, 5.786], [0.666, 8.565, 6.452], [5.524, 0.323, 5.433]], "N": [[5.39, 3.167, 8.398], [7.128, 2.541, 0.419], [2.35, 6.376, 1.135], [1.272, 3.131, 8.373], [9.154, 8.899, 7.179], [6.046, 6.522, 8.82], [1.019, 0.778, 1.808], [1.719, 5.542, 8.46], [9.369, 8.704, 0.728], [7.982, 6.917, 1.836], [4.306, 7.477, 7.216], [1.494, 9.432, 5.707], [2.178, 7.801, 3.936], [0.365, 3.636, 4.233], [1.14, 4.656, 6.275], [3.832, 6.321, 4.982], [5.493, 6.429, 1.536], [1.055, 7.113, 6.592], [5.785, 5.813, 6.294], [2.663, 1.625, 0.198], [0.13, 1.163, 4.154], [7.01, 0.669, 1.609], [8.687, 4.621, 2.619], [8.618, 7.02, 8.692], [7.779, 6.782, 6.394], [2.576, 4.088, 0.509], [0.423, 6.133, 4.288], [7.843, 4.962, 0.236], [1.426, 7.834, 9.019], [3.774, 0.125, 8.003], [3.952, 7.806, 9.586], [9.634, 8.515, 3.135], [1.69, 2.234, 5.816], [7.443, 0.342, 8.723], [0.114, 0.945, 9.025]]}}, "structure_relaxed_by_dft": {"cubic_cell_side_angstrom": 9.716, "positions_angstrom": {"B": [[8.565, 7.55, 7.355], [9.272, 2.472, 3.858], [5.812, 1.334, 6.453], [2.102, 2.954, 9.525], [0.077, 2.27, 8.356], [4.626, 2.799, 7.164], [8.18, 5.409, 1.595], [6.527, 9.086, 2.089], [0.048, 7.768, 9.374], [2.574, 8.774, 4.826], [4.334, 3.712, 5.692], [2.22, 1.545, 1.799], [5.763, 9.097, 3.556], [6.044, 3.003, 5.896], [6.68, 7.388, 1.746], [5.128, 6.926, 0.19], [7.795, 3.617, 9.364], [6.641, 2.934, 7.528], [8.837, 0.106, 8.252], [5.859, 8.347, 4.99], [5.019, 2.34, 2.98], [3.269, 2.598, 2.699], [4.213, 7.674, 5.693], [3.932, 2.528, 4.336], [4.34, 9.096, 4.717], [4.151, 1.158, 7.009], [4.296, 0.979, 5.341], [6.157, 3.739, 2.939], [9.591, 4.882, 3.697], [5.405, 4.995, 1.946], [5.172, 0.888, 3.666], [5.422, 3.414, 4.402], [3.111, 4.126, 1.937], [1.547, 6.812, 7.921], [2.12, 5.337, 0.131], [7.235, 1.007, 0.2], [6.905, 1.149, 7.644], [1.414, 4.393, 7.663], [4.572, 5.334, 5.559], [5.403, 6.669, 7.539], [2.937, 5.757, 2.348], [7.923, 3.229, 2.999], [8.997, 8.004, 1.901], [0.722, 7.47, 3.768], [3.059, 6.614, 3.786], [0.315, 0.207, 3.082], [7.194, 2.121, 1.906], [0.924, 5.955, 5.689], [8.297, 2.984, 7.782], [1.079, 1.056, 5.245], [4.756, 3.365, 1.592], [3.118, 0.849, 9.111], [0.344, 0.289, 0.611], [7.257, 5.42, 6.43], [4.011, 8.478, 8.257], [2.593, 7.487, 0.246], [7.583, 3.818, 6.316], [7.545, 6.178, 9.147], [1.102, 3.492, 5.409], [5.544, 2.997, 0.091], [7.162, 3.401, 4.649], [3.183, 2.242, 5.925], [6.592, 7.149, 5.756], [0.724, 8.563, 6.442], [5.907, 0.277, 5.098]], "N": [[5.4, 3.174, 8.403], [7.057, 2.518, 0.42], [2.35, 6.385, 1.143], [1.266, 3.101, 8.357], [9.199, 8.902, 7.186], [6.073, 6.581, 8.815], [0.962, 0.785, 1.864], [1.825, 5.511, 8.442], [9.422, 8.682, 0.707], [8.027, 6.889, 1.767], [4.354, 7.604, 7.189], [1.533, 9.423, 5.652], [2.149, 7.787, 3.939], [0.32, 3.616, 4.246], [1.18, 4.639, 6.262], [3.88, 6.424, 4.959], [5.536, 6.375, 1.52], [1.099, 7.103, 6.588], [5.812, 5.897, 6.316], [2.581, 1.632, 0.302], [0.069, 1.138, 4.185], [7.087, 0.615, 1.571], [8.648, 4.599, 2.646], [8.666, 6.99, 8.676], [7.829, 6.783, 6.38], [2.437, 4.051, 0.597], [0.427, 6.112, 4.293], [7.808, 4.947, 0.24], [1.476, 7.81, 9.001], [3.715, 0.179, 8.105], [3.975, 7.821, 9.593], [9.606, 8.483, 3.137], [1.709, 2.222, 5.767], [7.408, 0.293, 8.658], [0.064, 0.952, 9.049]]}}, "run_times": ["melt and quenches on learned NEPs in LAMMPS, and an anneal on PET-MAD-S 1.6, 6 runs (100 atoms): 5,308 to 5,864 s each on 4 vCPUs (AMD EPYC).", "r²SCAN+rVV10 relaxation in VASP, 6 runs (100 atoms): 363 to 1,090 s each on 16 vCPUs (AMD EPYC, Intel Xeon).", "r²SCAN response to a field in VASP, 3 runs (100 atoms): 534 to 1,160 s each on 16 vCPUs (AMD EPYC, Intel Xeon).", "r²SCAN+rVV10 force constants in VASP, 3 runs (100 atoms): 523 to 640 s each on 16 vCPUs (AMD EPYC, Intel Xeon).", "r²SCAN+rVV10 elastic constants in VASP, 5 runs (100 atoms): 536 to 1,099 s each on 16 vCPUs (AMD EPYC, Intel Xeon).", "HSE06 levels in VASP, 4 runs (100 atoms): 38 to 83 s each on 16 vCPUs (AMD EPYC, Intel Xeon).", "r²SCAN optical spectrum in VASP, 4 runs (100 atoms): 157 to 390 s each on 16 vCPUs (AMD EPYC, Intel Xeon).", "r²SCAN+rVV10 elastic constants in VASP, with no result: 197 s on 16 vCPUs (Intel Xeon).", "r²SCAN response to a field in VASP, with no result: 4,477 s on 16 vCPUs (AMD EPYC)."]}